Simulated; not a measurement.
{"material": "amorphous Be₂La₂O₅ on GaN", "family": "amorphous insulators on GaN and silicon carbide", "design": {"channel": "GaN", "host": "Be", "guest": "La", "share": 0.5, "nitrogen": 0}, "what": "one periodic stack of amorphous Be₂La₂O₅ and GaN(0001), with two interfaces", "formula": "Be26Ga120La26H18N120O74", "method": "Quenched from the melt with the learned potential PET-MAD, and partly relaxed in r²SCAN with the channel's inner planes held. The barriers use this stack's line-up, HSE06 edges for the channel, and dielectric-dependent PBE0 edges for the vibrating glass. The channel is two mirrored halves, whose backs are capped with hydrogen and face each other across a gap.", "check_against_measurements": {"summary": "Barriers for holes were compared with 18 photoemission values from three groups, mostly of simple oxides on GaN. A change of insulator within one group's values was 0.63 eV off, against 1.03 eV for predicting no change, but among the metal oxides alone it was hardly better than predicting no change. Barriers for electrons failed the same check (1.6 eV off, no better than no change), and oxynitrides, the interface's own dipole and the other properties are unchecked.", "properties": {"barrier for holes": {"bar": "missed, with an error in a change of 0.63 eV, where 0.5 was allowed and predicting no change gives 1.03", "least_change_taken_as_resolved": "0.65 eV"}}, "failed": {"barrier for electrons": "an error in a change of 1.63 eV, against a bar of 0.50 and 1.60 for predicting no change"}}, "known_limit": "Against 12 measured cases on GaN and SiC, ten of this method's conduction edges were within about 0.8 eV, as often high as low. MgO's was about 3 eV too low, and that of an oxide of Al and Ti 1.5 eV too high. So a change in the barrier for electrons between insulators was no better than predicting none.", "caveats": ["By our own rule, a cell is partly crystallised if its cations' strongest Bragg peak is over half a perfect crystal's. Glassy ones have 0.15 to 0.4 of it, and some lie between.", "The hybrid's gaps of these glasses can miss those of real films by about 2 eV either way. Silica's is 9.9 eV against a measured 8.9 (Afanas'ev and Stesmans, 2000), and MgO's barriers on GaN are 2.3 eV for holes and 0.1 for electrons, against a measured 1.2 and 2.8 (Supardan and colleagues, 2019)."], "against_photoemission": "This very pair wasn't compared. In the check's La₂O₃ on GaN, the barrier for holes is 0.97 eV below one group's measured value. This design may miss by another amount.", "quench_ps": 14.1, "partly_crystallised": false, "strongest_bragg_peak_of_the_cations": 0.122, "barriers_ev": {"electrons": 1.736, "holes": 1.01}, "r2scan_gap_at_one_k_point_ev": 2.32, "largest_force_left_ev_angstrom": 0.149, "structure_from_learned_potential": {"lattice_angstrom": [[9.567, 5.524, 0.0], [-9.567, 5.524, 0.0], [0.0, 0.0, 46.091]], "sites_fractional": [["Ga", 0.9909, 0.4908, 0.6105], ["Ga", 0.1575, 0.8267, 0.6123], ["Ga", 0.9922, 0.9932, 0.6094], ["Ga", 0.1612, 0.3281, 0.6083], ["Ga", 0.3303, 0.6663, 0.6097], ["Ga", 0.3266, 0.1615, 0.6], ["Ga", 0.5004, 0.4986, 0.6049], ["Ga", 0.6636, 0.8227, 0.6074], ["Ga", 0.496, 0.9977, 0.6102], ["Ga", 0.6611, 0.328, 0.6079], ["Ga", 0.8289, 0.66, 0.6064], ["Ga", 0.8265, 0.1582, 0.6122], ["N", 0.1599, 0.6621, 0.5966], ["N", 0.326, 0.9926, 0.5958], ["N", 0.1593, 0.1603, 0.594], ["N", 0.3301, 0.4977, 0.5952], ["N", 0.4978, 0.8316, 0.5955], ["N", 0.4944, 0.3275, 0.593], ["N", 0.6646, 0.6613, 0.5917], ["N", 0.8276, 0.9955, 0.5954], ["N", 0.6634, 0.1617, 0.5957], ["N", 0.8279, 0.4922, 0.5943], ["N", 0.9978, 0.83, 0.595], ["N", 0.9925, 0.3251, 0.5958], ["Ga", 0.1653, 0.6659, 0.5536], ["Ga", 0.3324, 0.9961, 0.5521], ["Ga", 0.1635, 0.1659, 0.5513], ["Ga", 0.3324, 0.5003, 0.5524], ["Ga", 0.4998, 0.8329, 0.5529], ["Ga", 0.5014, 0.3342, 0.5506], ["Ga", 0.6673, 0.6671, 0.5507], ["Ga", 0.8325, 0.0002, 0.5529], ["Ga", 0.6671, 0.1656, 0.5531], ["Ga", 0.8334, 0.4991, 0.5522], ["Ga", 0.0006, 0.8334, 0.5528], ["Ga", 0.9978, 0.3321, 0.5532], ["N", 0.0, 0.5, 0.5385], ["N", 0.1667, 0.8333, 0.5385], ["N", 0.0, 0.0, 0.5385], ["N", 0.1667, 0.3333, 0.5385], ["N", 0.3333, 0.6667, 0.5385], ["N", 0.3333, 0.1667, 0.5385], ["N", 0.5, 0.5, 0.5385], ["N", 0.6667, 0.8333, 0.5385], ["N", 0.5, 0.0, 0.5385], ["N", 0.6667, 0.3333, 0.5385], ["N", 0.8333, 0.6667, 0.5385], ["N", 0.8333, 0.1667, 0.5385], ["Ga", 0.0, 0.5, 0.496], ["Ga", 0.1667, 0.8333, 0.496], ["Ga", 0.0, 0.0, 0.496], ["Ga", 0.1667, 0.3333, 0.496], ["Ga", 0.3333, 0.6667, 0.496], ["Ga", 0.3333, 0.1667, 0.496], ["Ga", 0.5, 0.5, 0.496], ["Ga", 0.6667, 0.8333, 0.496], ["Ga", 0.5, 0.0, 0.496], ["Ga", 0.6667, 0.3333, 0.496], ["Ga", 0.8333, 0.6667, 0.496], ["Ga", 0.8333, 0.1667, 0.496], ["N", 0.1667, 0.6667, 0.4822], ["N", 0.3333, 1.0, 0.4822], ["N", 0.1667, 0.1667, 0.4822], ["N", 0.3333, 0.5, 0.4822], ["N", 0.5, 0.8333, 0.4822], ["N", 0.5, 0.3333, 0.4822], ["N", 0.6667, 0.6667, 0.4822], ["N", 0.8333, 1.0, 0.4822], ["N", 0.6667, 0.1667, 0.4822], ["N", 0.8333, 0.5, 0.4822], ["N", 0.0, 0.8333, 0.4822], ["N", 1.0, 0.3333, 0.4822], ["Ga", 0.1667, 0.6667, 0.4397], ["Ga", 0.3333, 1.0, 0.4397], ["Ga", 0.1667, 0.1667, 0.4397], ["Ga", 0.3333, 0.5, 0.4397], ["Ga", 0.5, 0.8333, 0.4397], ["Ga", 0.5, 0.3333, 0.4397], ["Ga", 0.6667, 0.6667, 0.4397], ["Ga", 0.8333, 1.0, 0.4397], ["Ga", 0.6667, 0.1667, 0.4397], ["Ga", 0.8333, 0.5, 0.4397], ["Ga", 0.0, 0.8333, 0.4397], ["Ga", 1.0, 0.3333, 0.4397], ["N", 0.0, 0.5, 0.4258], ["N", 0.1667, 0.8333, 0.4258], ["N", 0.0, 0.0, 0.4258], ["N", 0.1667, 0.3333, 0.4258], ["N", 0.3333, 0.6667, 0.4258], ["N", 0.3333, 0.1667, 0.4258], ["N", 0.5, 0.5, 0.4258], ["N", 0.6667, 0.8333, 0.4258], ["N", 0.5, 0.0, 0.4258], ["N", 0.6667, 0.3333, 0.4258], ["N", 0.8333, 0.6667, 0.4258], ["N", 0.8333, 0.1667, 0.4258], ["Ga", 0.0, 0.5, 0.3833], ["Ga", 0.1667, 0.8333, 0.3833], ["Ga", 0.0, 0.0, 0.3833], ["Ga", 0.1667, 0.3333, 0.3833], ["Ga", 0.3333, 0.6667, 0.3833], ["Ga", 0.3333, 0.1667, 0.3833], ["Ga", 0.5, 0.5, 0.3833], ["Ga", 0.6667, 0.8333, 0.3833], ["Ga", 0.5, 0.0, 0.3833], ["Ga", 0.6667, 0.3333, 0.3833], ["Ga", 0.8333, 0.6667, 0.3833], ["Ga", 0.8333, 0.1667, 0.3833], ["N", 0.1667, 0.6667, 0.3695], ["N", 0.3333, 1.0, 0.3695], ["N", 0.1667, 0.1667, 0.3695], ["N", 0.3333, 0.5, 0.3695], ["N", 0.5, 0.8333, 0.3695], ["N", 0.5, 0.3333, 0.3695], ["N", 0.6667, 0.6667, 0.3695], ["N", 0.8333, 1.0, 0.3695], ["N", 0.6667, 0.1667, 0.3695], ["N", 0.8333, 0.5, 0.3695], ["N", 0.0, 0.8333, 0.3695], ["N", 1.0, 0.3333, 0.3695], ["H", 0.3333, 1.0, 0.3473], ["H", 0.1667, 0.1667, 0.3473], ["H", 0.3333, 0.5, 0.3473], ["H", 0.5, 0.8333, 0.3473], ["H", 0.6667, 0.6667, 0.3473], ["H", 0.6667, 0.1667, 0.3473], ["H", 0.8333, 0.5, 0.3473], ["H", 0.0, 0.8333, 0.3473], ["H", 1.0, 0.3333, 0.3473], ["Ga", 0.0001, 0.4969, 0.0019], ["Ga", 0.1749, 0.8375, 0.9997], ["Ga", 0.0063, 0.0055, 0.9992], ["Ga", 0.1743, 0.3419, 0.0022], ["Ga", 0.3413, 0.6713, 0.9987], ["Ga", 0.3405, 0.1692, 0.9986], ["Ga", 0.5022, 0.5016, 0.0002], ["Ga", 0.6742, 0.8365, 0.0008], ["Ga", 0.5078, 0.9997, 0.9974], ["Ga", 0.6691, 0.3336, 0.0041], ["Ga", 0.8391, 0.6666, 0.9979], ["Ga", 0.8354, 0.1686, 0.0004], ["N", 0.1708, 0.6659, 0.0127], ["N", 0.3424, 0.0035, 0.013], ["N", 0.1735, 0.1712, 0.013], ["N", 0.3401, 0.5074, 0.0149], ["N", 0.5049, 0.8348, 0.0138], ["N", 0.5014, 0.3355, 0.0145], ["N", 0.6728, 0.6672, 0.0129], ["N", 0.84, 0.0043, 0.0139], ["N", 0.6678, 0.1634, 0.0146], ["N", 0.8382, 0.5043, 0.0149], ["N", 0.0051, 0.8363, 0.0126], ["N", 0.0029, 0.3329, 0.0152], ["Ga", 0.1679, 0.6667, 0.0559], ["Ga", 0.3354, 0.001, 0.0556], ["Ga", 0.1677, 0.1668, 0.0559], ["Ga", 0.3347, 0.5018, 0.0567], ["Ga", 0.5003, 0.8338, 0.056], ["Ga", 0.4991, 0.3333, 0.0566], ["Ga", 0.6677, 0.6665, 0.0558], ["Ga", 0.8345, 0.0009, 0.0563], ["Ga", 0.6662, 0.1647, 0.0566], ["Ga", 0.8344, 0.5017, 0.0569], ["Ga", 0.0005, 0.8335, 0.0555], ["Ga", 0.9999, 0.3329, 0.057], ["N", 0.0, 0.5, 0.0702], ["N", 0.1667, 0.8333, 0.0702], ["N", 0.0, 0.0, 0.0702], ["N", 0.1667, 0.3333, 0.0702], ["N", 0.3333, 0.6667, 0.0702], ["N", 0.3333, 0.1667, 0.0702], ["N", 0.5, 0.5, 0.0702], ["N", 0.6667, 0.8333, 0.0702], ["N", 0.5, 0.0, 0.0702], ["N", 0.6667, 0.3333, 0.0702], ["N", 0.8333, 0.6667, 0.0702], ["N", 0.8333, 0.1667, 0.0702], ["Ga", 0.0, 0.5, 0.1127], ["Ga", 0.1667, 0.8333, 0.1127], ["Ga", 0.0, 0.0, 0.1127], ["Ga", 0.1667, 0.3333, 0.1127], ["Ga", 0.3333, 0.6667, 0.1127], ["Ga", 0.3333, 0.1667, 0.1127], ["Ga", 0.5, 0.5, 0.1127], ["Ga", 0.6667, 0.8333, 0.1127], ["Ga", 0.5, 0.0, 0.1127], ["Ga", 0.6667, 0.3333, 0.1127], ["Ga", 0.8333, 0.6667, 0.1127], ["Ga", 0.8333, 0.1667, 0.1127], ["N", 0.1667, 0.6667, 0.1266], ["N", 0.3333, 1.0, 0.1266], ["N", 0.1667, 0.1667, 0.1266], ["N", 0.3333, 0.5, 0.1266], ["N", 0.5, 0.8333, 0.1266], ["N", 0.5, 0.3333, 0.1266], ["N", 0.6667, 0.6667, 0.1266], ["N", 0.8333, 1.0, 0.1266], ["N", 0.6667, 0.1667, 0.1266], ["N", 0.8333, 0.5, 0.1266], ["N", 0.0, 0.8333, 0.1266], ["N", 1.0, 0.3333, 0.1266], ["Ga", 0.1667, 0.6667, 0.169], ["Ga", 0.3333, 1.0, 0.169], ["Ga", 0.1667, 0.1667, 0.169], ["Ga", 0.3333, 0.5, 0.169], ["Ga", 0.5, 0.8333, 0.169], ["Ga", 0.5, 0.3333, 0.169], ["Ga", 0.6667, 0.6667, 0.169], ["Ga", 0.8333, 1.0, 0.169], ["Ga", 0.6667, 0.1667, 0.169], ["Ga", 0.8333, 0.5, 0.169], ["Ga", 0.0, 0.8333, 0.169], ["Ga", 1.0, 0.3333, 0.169], ["N", 0.0, 0.5, 0.1829], ["N", 0.1667, 0.8333, 0.1829], ["N", 0.0, 0.0, 0.1829], ["N", 0.1667, 0.3333, 0.1829], ["N", 0.3333, 0.6667, 0.1829], ["N", 0.3333, 0.1667, 0.1829], ["N", 0.5, 0.5, 0.1829], ["N", 0.6667, 0.8333, 0.1829], ["N", 0.5, 0.0, 0.1829], ["N", 0.6667, 0.3333, 0.1829], ["N", 0.8333, 0.6667, 0.1829], ["N", 0.8333, 0.1667, 0.1829], ["Ga", 0.0, 0.5, 0.2254], ["Ga", 0.1667, 0.8333, 0.2254], ["Ga", 0.0, 0.0, 0.2254], ["Ga", 0.1667, 0.3333, 0.2254], ["Ga", 0.3333, 0.6667, 0.2254], ["Ga", 0.3333, 0.1667, 0.2254], ["Ga", 0.5, 0.5, 0.2254], ["Ga", 0.6667, 0.8333, 0.2254], ["Ga", 0.5, 0.0, 0.2254], ["Ga", 0.6667, 0.3333, 0.2254], ["Ga", 0.8333, 0.6667, 0.2254], ["Ga", 0.8333, 0.1667, 0.2254], ["N", 0.1667, 0.6667, 0.2393], ["N", 0.3333, 1.0, 0.2393], ["N", 0.1667, 0.1667, 0.2393], ["N", 0.3333, 0.5, 0.2393], ["N", 0.5, 0.8333, 0.2393], ["N", 0.5, 0.3333, 0.2393], ["N", 0.6667, 0.6667, 0.2393], ["N", 0.8333, 1.0, 0.2393], ["N", 0.6667, 0.1667, 0.2393], ["N", 0.8333, 0.5, 0.2393], ["N", 0.0, 0.8333, 0.2393], ["N", 1.0, 0.3333, 0.2393], ["H", 0.3333, 1.0, 0.2614], ["H", 0.1667, 0.1667, 0.2614], ["H", 0.3333, 0.5, 0.2614], ["H", 0.5, 0.8333, 0.2614], ["H", 0.6667, 0.6667, 0.2614], ["H", 0.6667, 0.1667, 0.2614], ["H", 0.8333, 0.5, 0.2614], ["H", 0.0, 0.8333, 0.2614], ["H", 1.0, 0.3333, 0.2614], ["O", 0.8347, 0.2104, 0.8656], ["La", 0.6523, 0.021, 0.7521], ["O", 0.7402, 0.9052, 0.7219], ["O", 0.6125, 0.4658, 0.8821], ["O", 0.7925, 0.7923, 0.8577], ["Be", 0.3758, 0.682, 0.9213], ["O", 0.762, 0.3256, 0.9164], ["Be", 0.4579, 0.9775, 0.8515], ["O", 0.6726, 0.6395, 0.6926], ["O", 0.85, 0.2109, 0.9608], ["Be", 0.5189, 0.3561, 0.6576], ["O", 0.9734, 0.4622, 0.9612], ["O", 0.3834, 0.6786, 0.9577], ["O", 0.4989, 0.9886, 0.7118], ["Be", 0.5933, 0.1753, 0.811], ["Be", 0.9135, 0.5333, 0.7314], ["Be", 0.0719, 0.3997, 0.8943], ["O", 0.6848, 0.8516, 0.9609], ["O", 0.0632, 0.8537, 0.909], ["Be", 0.1253, 0.1847, 0.815], ["O", 0.5478, 0.0199, 0.8228], ["O", 0.7562, 0.9326, 0.7868], ["La", 0.9599, 0.5735, 0.7947], ["La", 0.3545, 0.9945, 0.9264], ["La", 0.078, 0.9328, 0.8633], ["O", 0.533, 0.4954, 0.6447], ["Be", 0.3562, 0.5191, 0.9487], ["La", 0.2056, 0.6659, 0.8537], ["Be", 0.0178, 0.345, 0.9519], ["O", 0.1046, 0.0431, 0.7987], ["La", 0.9515, 0.9592, 0.7617], ["O", 0.6783, 0.3324, 0.9652], ["La", 0.1739, 0.2044, 0.9297], ["O", 0.3482, 0.1711, 0.9584], ["Be", 0.8287, 0.3117, 0.7599], ["O", 0.1656, 0.3123, 0.6473], ["O", 0.0078, 0.0201, 0.9587], ["O", 0.9659, 0.472, 0.65], ["La", 0.7662, 0.1223, 0.9116], ["O", 0.3332, 0.6689, 0.6497], ["O", 0.9741, 0.1855, 0.8228], ["O", 0.2282, 0.8308, 0.7154], ["O", 0.3953, 0.7096, 0.7095], ["O", 0.1978, 0.3489, 0.8005], ["La", 0.9406, 0.8131, 0.6795], ["O", 0.1106, 0.0167, 0.7031], ["La", 0.7438, 0.9963, 0.8326], ["La", 0.0582, 0.6594, 0.9308], ["Be", 0.4312, 0.3207, 0.708], ["O", 0.0045, 0.4325, 0.8296], ["La", 0.7794, 0.3136, 0.6807], ["O", 0.9854, 0.9943, 0.6489], ["La", 0.2723, 0.9529, 0.7942], ["O", 0.1462, 0.8277, 0.6529], ["Be", 0.1968, 0.1334, 0.7254], ["O", 0.8527, 0.6697, 0.9569], ["O", 0.8125, 0.4537, 0.7558], ["O", 0.8063, 0.2368, 0.728], ["O", 0.6019, 0.3766, 0.7071], ["O", 0.5233, 0.9738, 0.9569], ["O", 0.1209, 0.4109, 0.6973], ["O", 0.3955, 0.8416, 0.7606], ["Be", 0.6082, 0.5505, 0.8053], ["Be", 0.329, 0.7143, 0.7816], ["O", 0.0171, 0.3024, 0.9199], ["O", 0.4791, 0.9943, 0.6498], ["La", 0.1673, 0.416, 0.7465], ["O", 0.3601, 0.1955, 0.9002], ["O", 0.6881, 0.2127, 0.781], ["O", 0.2955, 0.9338, 0.8478], ["O", 0.5933, 0.535, 0.7724], ["Be", 0.6667, 0.6421, 0.6564], ["La", 0.8103, 0.4209, 0.867], ["La", 0.5553, 0.3722, 0.9308], ["O", 0.2147, 0.7076, 0.8025], ["La", 0.3472, 0.4859, 0.6741], ["O", 0.8697, 0.5651, 0.702], ["O", 0.3579, 0.5334, 0.9134], ["O", 0.0119, 0.0796, 0.8902], ["La", 0.5431, 0.6324, 0.8732], ["O", 0.6421, 0.2846, 0.8369], ["O", 0.3066, 0.7625, 0.9054], ["Be", 0.1242, 0.7532, 0.74], ["O", 0.353, 0.1814, 0.7289], ["O", 0.6186, 0.3081, 0.647], ["O", 0.4573, 0.7771, 0.8579], ["La", 0.1437, 0.6296, 0.6812], ["O", 0.4698, 0.4848, 0.9604], ["O", 0.5224, 0.012, 0.884], ["Be", 0.9789, 0.2954, 0.8482], ["O", 0.1902, 0.1741, 0.8464], ["Be", 0.8076, 0.3377, 0.9512], ["La", 0.8539, 0.8428, 0.931], ["La", 0.5775, 0.8881, 0.676], ["O", 0.9739, 0.3571, 0.776], ["O", 0.3822, 0.2713, 0.6747], ["O", 0.2015, 0.8366, 0.9606], ["La", 0.0115, 0.1686, 0.6817], ["O", 0.0594, 0.8053, 0.763], ["O", 0.1194, 0.348, 0.8682], ["O", 0.9775, 0.6951, 0.8454], ["Be", 0.0356, 0.3356, 0.8049], ["O", 0.1795, 0.3831, 0.9626], ["O", 0.7503, 0.5882, 0.8178], ["La", 0.5602, 0.32, 0.7597], ["O", 0.0964, 0.1787, 0.7384], ["O", 0.3955, 0.4378, 0.7208], ["O", 0.443, 0.1788, 0.8002], ["Be", 0.0999, 0.2015, 0.8678], ["O", 0.0459, 0.5239, 0.8896], ["O", 0.469, 0.5024, 0.8242], ["O", 0.5541, 0.8133, 0.913], ["O", 0.8091, 0.6539, 0.6455], ["O", 0.6533, 0.7742, 0.6462], ["O", 0.0696, 0.5932, 0.7381], ["Be", 0.8328, 0.6936, 0.8409], ["La", 0.5529, 0.6638, 0.7392], ["Be", 0.3454, 0.4812, 0.8026], ["O", 0.8095, 0.1418, 0.6532], ["Be", 0.5473, 0.8415, 0.9487], ["O", 0.3652, 0.5964, 0.7793], ["La", 0.4358, 0.2728, 0.85], ["Be", 0.3755, 0.8368, 0.7255], ["La", 0.3357, 0.0317, 0.684], ["Be", 0.7109, 0.5289, 0.7012], ["Be", 0.4686, 0.8511, 0.8894]]}, "structure_after_r2scan": {"lattice_angstrom": [[9.567, 5.524, 0.0], [-9.567, 5.524, 0.0], [0.0, 0.0, 46.091]], "sites_fractional": [["Ga", 0.9908, 0.4912, 0.6108], ["Ga", 0.1579, 0.8276, 0.6123], ["Ga", 0.9919, 0.9937, 0.6096], ["Ga", 0.1611, 0.3282, 0.6086], ["Ga", 0.3292, 0.6661, 0.6098], ["Ga", 0.3267, 0.1621, 0.6007], ["Ga", 0.5009, 0.4993, 0.6052], ["Ga", 0.663, 0.823, 0.6077], ["Ga", 0.4961, 0.9979, 0.6105], ["Ga", 0.6609, 0.3278, 0.6081], ["Ga", 0.8292, 0.6608, 0.6067], ["Ga", 0.8262, 0.1588, 0.6124], ["N", 0.1593, 0.6624, 0.5965], ["N", 0.3266, 0.9935, 0.5958], ["N", 0.1592, 0.1605, 0.5941], ["N", 0.3303, 0.4979, 0.5953], ["N", 0.4971, 0.8314, 0.5955], ["N", 0.4947, 0.3284, 0.5931], ["N", 0.6648, 0.6621, 0.5919], ["N", 0.8271, 0.9958, 0.5954], ["N", 0.6633, 0.162, 0.5957], ["N", 0.8277, 0.4927, 0.5944], ["N", 0.9977, 0.8308, 0.595], ["N", 0.9926, 0.3256, 0.5959], ["Ga", 0.1651, 0.6659, 0.5537], ["Ga", 0.3324, 0.9963, 0.5524], ["Ga", 0.1635, 0.1659, 0.5516], ["Ga", 0.3324, 0.5004, 0.5527], ["Ga", 0.4997, 0.833, 0.5531], ["Ga", 0.5013, 0.3342, 0.5509], ["Ga", 0.6674, 0.6672, 0.551], ["Ga", 0.8324, 0.0003, 0.5532], ["Ga", 0.6671, 0.1656, 0.5533], ["Ga", 0.8334, 0.4992, 0.5525], ["Ga", 0.0005, 0.8335, 0.553], ["Ga", 0.9977, 0.3321, 0.5535], ["N", 0.0, 0.5, 0.5385], ["N", 0.1667, 0.8333, 0.5385], ["N", 0.0, 0.0, 0.5385], ["N", 0.1667, 0.3333, 0.5385], ["N", 0.3333, 0.6667, 0.5385], ["N", 0.3333, 0.1667, 0.5385], ["N", 0.5, 0.5, 0.5385], ["N", 0.6667, 0.8333, 0.5385], ["N", 0.5, 0.0, 0.5385], ["N", 0.6667, 0.3333, 0.5385], ["N", 0.8333, 0.6667, 0.5385], ["N", 0.8333, 0.1667, 0.5385], ["Ga", 0.0, 0.5, 0.496], ["Ga", 0.1667, 0.8333, 0.496], ["Ga", 0.0, 0.0, 0.496], ["Ga", 0.1667, 0.3333, 0.496], ["Ga", 0.3333, 0.6667, 0.496], ["Ga", 0.3333, 0.1667, 0.496], ["Ga", 0.5, 0.5, 0.496], ["Ga", 0.6667, 0.8333, 0.496], ["Ga", 0.5, 0.0, 0.496], ["Ga", 0.6667, 0.3333, 0.496], ["Ga", 0.8333, 0.6667, 0.496], ["Ga", 0.8333, 0.1667, 0.496], ["N", 0.1667, 0.6667, 0.4822], ["N", 0.3333, 1.0, 0.4822], ["N", 0.1667, 0.1667, 0.4822], ["N", 0.3333, 0.5, 0.4822], ["N", 0.5, 0.8333, 0.4822], ["N", 0.5, 0.3333, 0.4822], ["N", 0.6667, 0.6667, 0.4822], ["N", 0.8333, 1.0, 0.4822], ["N", 0.6667, 0.1667, 0.4822], ["N", 0.8333, 0.5, 0.4822], ["N", 0.0, 0.8333, 0.4822], ["N", 1.0, 0.3333, 0.4822], ["Ga", 0.1667, 0.6667, 0.4397], ["Ga", 0.3333, 1.0, 0.4397], ["Ga", 0.1667, 0.1667, 0.4397], ["Ga", 0.3333, 0.5, 0.4397], ["Ga", 0.5, 0.8333, 0.4397], ["Ga", 0.5, 0.3333, 0.4397], ["Ga", 0.6667, 0.6667, 0.4397], ["Ga", 0.8333, 1.0, 0.4397], ["Ga", 0.6667, 0.1667, 0.4397], ["Ga", 0.8333, 0.5, 0.4397], ["Ga", 0.0, 0.8333, 0.4397], ["Ga", 1.0, 0.3333, 0.4397], ["N", 0.0, 0.5, 0.4258], ["N", 0.1667, 0.8333, 0.4258], ["N", 0.0, 0.0, 0.4258], ["N", 0.1667, 0.3333, 0.4258], ["N", 0.3333, 0.6667, 0.4258], ["N", 0.3333, 0.1667, 0.4258], ["N", 0.5, 0.5, 0.4258], ["N", 0.6667, 0.8333, 0.4258], ["N", 0.5, 0.0, 0.4258], ["N", 0.6667, 0.3333, 0.4258], ["N", 0.8333, 0.6667, 0.4258], ["N", 0.8333, 0.1667, 0.4258], ["Ga", 0.0, 0.5, 0.3833], ["Ga", 0.1667, 0.8333, 0.3833], ["Ga", 0.0, 0.0, 0.3833], ["Ga", 0.1667, 0.3333, 0.3833], ["Ga", 0.3333, 0.6667, 0.3833], ["Ga", 0.3333, 0.1667, 0.3833], ["Ga", 0.5, 0.5, 0.3833], ["Ga", 0.6667, 0.8333, 0.3833], ["Ga", 0.5, 0.0, 0.3833], ["Ga", 0.6667, 0.3333, 0.3833], ["Ga", 0.8333, 0.6667, 0.3833], ["Ga", 0.8333, 0.1667, 0.3833], ["N", 0.1667, 0.6667, 0.3695], ["N", 0.3333, 1.0, 0.3695], ["N", 0.1667, 0.1667, 0.3695], ["N", 0.3333, 0.5, 0.3695], ["N", 0.5, 0.8333, 0.3695], ["N", 0.5, 0.3333, 0.3695], ["N", 0.6667, 0.6667, 0.3695], ["N", 0.8333, 1.0, 0.3695], ["N", 0.6667, 0.1667, 0.3695], ["N", 0.8333, 0.5, 0.3695], ["N", 0.0, 0.8333, 0.3695], ["N", 1.0, 0.3333, 0.3695], ["H", 0.3333, 1.0, 0.3473], ["H", 0.1667, 0.1667, 0.3473], ["H", 0.3333, 0.5, 0.3473], ["H", 0.5, 0.8333, 0.3473], ["H", 0.6667, 0.6667, 0.3473], ["H", 0.6667, 0.1667, 0.3473], ["H", 0.8333, 0.5, 0.3473], ["H", 0.0, 0.8333, 0.3473], ["H", 1.0, 0.3333, 0.3473], ["Ga", 0.0006, 0.4984, 0.0019], ["Ga", 0.1753, 0.8385, 0.9997], ["Ga", 0.0065, 0.0074, 0.9992], ["Ga", 0.1743, 0.3425, 0.0024], ["Ga", 0.3415, 0.672, 0.9987], ["Ga", 0.3407, 0.1695, 0.9986], ["Ga", 0.5019, 0.5018, 0.0005], ["Ga", 0.6744, 0.8372, 0.0006], ["Ga", 0.5085, 0.0004, 0.9971], ["Ga", 0.6694, 0.3348, 0.0044], ["Ga", 0.8393, 0.668, 0.9978], ["Ga", 0.8354, 0.1699, 0.0004], ["N", 0.1715, 0.6671, 0.0128], ["N", 0.3431, 0.0041, 0.013], ["N", 0.1742, 0.1722, 0.0132], ["N", 0.3402, 0.5084, 0.0151], ["N", 0.5054, 0.8358, 0.0137], ["N", 0.5014, 0.3359, 0.0147], ["N", 0.673, 0.668, 0.0129], ["N", 0.84, 0.0055, 0.0139], ["N", 0.6678, 0.1643, 0.0146], ["N", 0.839, 0.5061, 0.015], ["N", 0.0056, 0.838, 0.0125], ["N", 0.0031, 0.3341, 0.0153], ["Ga", 0.168, 0.6669, 0.0558], ["Ga", 0.3357, 0.0011, 0.0555], ["Ga", 0.1678, 0.167, 0.0559], ["Ga", 0.3346, 0.5019, 0.0567], ["Ga", 0.5004, 0.834, 0.0558], ["Ga", 0.4989, 0.3333, 0.0566], ["Ga", 0.6678, 0.6667, 0.0557], ["Ga", 0.8345, 0.0011, 0.0561], ["Ga", 0.666, 0.1646, 0.0565], ["Ga", 0.8345, 0.502, 0.0568], ["Ga", 0.0005, 0.8337, 0.0554], ["Ga", 0.9999, 0.333, 0.057], ["N", 0.0, 0.5, 0.0702], ["N", 0.1667, 0.8333, 0.0702], ["N", 0.0, 0.0, 0.0702], ["N", 0.1667, 0.3333, 0.0702], ["N", 0.3333, 0.6667, 0.0702], ["N", 0.3333, 0.1667, 0.0702], ["N", 0.5, 0.5, 0.0702], ["N", 0.6667, 0.8333, 0.0702], ["N", 0.5, 0.0, 0.0702], ["N", 0.6667, 0.3333, 0.0702], ["N", 0.8333, 0.6667, 0.0702], ["N", 0.8333, 0.1667, 0.0702], ["Ga", 0.0, 0.5, 0.1127], ["Ga", 0.1667, 0.8333, 0.1127], ["Ga", 0.0, 0.0, 0.1127], ["Ga", 0.1667, 0.3333, 0.1127], ["Ga", 0.3333, 0.6667, 0.1127], ["Ga", 0.3333, 0.1667, 0.1127], ["Ga", 0.5, 0.5, 0.1127], ["Ga", 0.6667, 0.8333, 0.1127], ["Ga", 0.5, 0.0, 0.1127], ["Ga", 0.6667, 0.3333, 0.1127], ["Ga", 0.8333, 0.6667, 0.1127], ["Ga", 0.8333, 0.1667, 0.1127], ["N", 0.1667, 0.6667, 0.1266], ["N", 0.3333, 1.0, 0.1266], ["N", 0.1667, 0.1667, 0.1266], ["N", 0.3333, 0.5, 0.1266], ["N", 0.5, 0.8333, 0.1266], ["N", 0.5, 0.3333, 0.1266], ["N", 0.6667, 0.6667, 0.1266], ["N", 0.8333, 1.0, 0.1266], ["N", 0.6667, 0.1667, 0.1266], ["N", 0.8333, 0.5, 0.1266], ["N", 0.0, 0.8333, 0.1266], ["N", 1.0, 0.3333, 0.1266], ["Ga", 0.1667, 0.6667, 0.169], ["Ga", 0.3333, 1.0, 0.169], ["Ga", 0.1667, 0.1667, 0.169], ["Ga", 0.3333, 0.5, 0.169], ["Ga", 0.5, 0.8333, 0.169], ["Ga", 0.5, 0.3333, 0.169], ["Ga", 0.6667, 0.6667, 0.169], ["Ga", 0.8333, 1.0, 0.169], ["Ga", 0.6667, 0.1667, 0.169], ["Ga", 0.8333, 0.5, 0.169], ["Ga", 0.0, 0.8333, 0.169], ["Ga", 1.0, 0.3333, 0.169], ["N", 0.0, 0.5, 0.1829], ["N", 0.1667, 0.8333, 0.1829], ["N", 0.0, 0.0, 0.1829], ["N", 0.1667, 0.3333, 0.1829], ["N", 0.3333, 0.6667, 0.1829], ["N", 0.3333, 0.1667, 0.1829], ["N", 0.5, 0.5, 0.1829], ["N", 0.6667, 0.8333, 0.1829], ["N", 0.5, 0.0, 0.1829], ["N", 0.6667, 0.3333, 0.1829], ["N", 0.8333, 0.6667, 0.1829], ["N", 0.8333, 0.1667, 0.1829], ["Ga", 0.0, 0.5, 0.2254], ["Ga", 0.1667, 0.8333, 0.2254], ["Ga", 0.0, 0.0, 0.2254], ["Ga", 0.1667, 0.3333, 0.2254], ["Ga", 0.3333, 0.6667, 0.2254], ["Ga", 0.3333, 0.1667, 0.2254], ["Ga", 0.5, 0.5, 0.2254], ["Ga", 0.6667, 0.8333, 0.2254], ["Ga", 0.5, 0.0, 0.2254], ["Ga", 0.6667, 0.3333, 0.2254], ["Ga", 0.8333, 0.6667, 0.2254], ["Ga", 0.8333, 0.1667, 0.2254], ["N", 0.1667, 0.6667, 0.2393], ["N", 0.3333, 1.0, 0.2393], ["N", 0.1667, 0.1667, 0.2393], ["N", 0.3333, 0.5, 0.2393], ["N", 0.5, 0.8333, 0.2393], ["N", 0.5, 0.3333, 0.2393], ["N", 0.6667, 0.6667, 0.2393], ["N", 0.8333, 1.0, 0.2393], ["N", 0.6667, 0.1667, 0.2393], ["N", 0.8333, 0.5, 0.2393], ["N", 0.0, 0.8333, 0.2393], ["N", 1.0, 0.3333, 0.2393], ["H", 0.3333, 1.0, 0.2614], ["H", 0.1667, 0.1667, 0.2614], ["H", 0.3333, 0.5, 0.2614], ["H", 0.5, 0.8333, 0.2614], ["H", 0.6667, 0.6667, 0.2614], ["H", 0.6667, 0.1667, 0.2614], ["H", 0.8333, 0.5, 0.2614], ["H", 0.0, 0.8333, 0.2614], ["H", 1.0, 0.3333, 0.2614], ["O", 0.8326, 0.2113, 0.8662], ["La", 0.6514, 0.0251, 0.7521], ["O", 0.7419, 0.9113, 0.7213], ["O", 0.6129, 0.4695, 0.8832], ["O", 0.7921, 0.7961, 0.8577], ["Be", 0.3762, 0.6809, 0.9215], ["O", 0.7622, 0.3285, 0.9168], ["Be", 0.4562, 0.978, 0.852], ["O", 0.6752, 0.643, 0.6929], ["O", 0.85, 0.2147, 0.9612], ["Be", 0.5185, 0.357, 0.6572], ["O", 0.9749, 0.4655, 0.9614], ["O", 0.3847, 0.6789, 0.958], ["O", 0.4987, 0.9927, 0.7119], ["Be", 0.5898, 0.1766, 0.8112], ["Be", 0.9142, 0.5368, 0.7323], ["Be", 0.07, 0.4018, 0.8948], ["O", 0.6852, 0.8519, 0.9609], ["O", 0.0681, 0.8593, 0.9088], ["Be", 0.124, 0.1877, 0.8154], ["O", 0.5433, 0.0203, 0.8228], ["O", 0.7536, 0.9323, 0.7862], ["La", 0.96, 0.5768, 0.7951], ["La", 0.351, 0.9928, 0.9257], ["La", 0.0761, 0.9364, 0.8627], ["O", 0.5348, 0.4973, 0.6448], ["Be", 0.3558, 0.5195, 0.9491], ["La", 0.2026, 0.6668, 0.8541], ["Be", 0.018, 0.3467, 0.9523], ["O", 0.1035, 0.045, 0.7995], ["La", 0.9538, 0.9626, 0.7619], ["O", 0.6809, 0.3382, 0.9655], ["La", 0.1766, 0.2088, 0.9293], ["O", 0.3481, 0.1702, 0.9585], ["Be", 0.8267, 0.3153, 0.7606], ["O", 0.1654, 0.3117, 0.6474], ["O", 0.0097, 0.026, 0.9588], ["O", 0.9652, 0.4732, 0.6501], ["La", 0.7645, 0.1237, 0.912], ["O", 0.327, 0.666, 0.6496], ["O", 0.9729, 0.1886, 0.8232], ["O", 0.2273, 0.8327, 0.7155], ["O", 0.3964, 0.7138, 0.7099], ["O", 0.196, 0.3514, 0.8006], ["La", 0.9421, 0.8154, 0.6798], ["O", 0.1091, 0.019, 0.7036], ["La", 0.739, 0.9968, 0.8323], ["La", 0.0548, 0.661, 0.9309], ["Be", 0.433, 0.3227, 0.7078], ["O", 0.0015, 0.4342, 0.8303], ["La", 0.7784, 0.3156, 0.6812], ["O", 0.9833, 0.9955, 0.649], ["La", 0.2731, 0.9551, 0.7951], ["O", 0.1475, 0.8313, 0.6527], ["Be", 0.198, 0.1365, 0.7255], ["O", 0.8533, 0.6743, 0.9569], ["O", 0.8112, 0.4575, 0.7563], ["O", 0.8061, 0.2422, 0.7284], ["O", 0.604, 0.3792, 0.7069], ["O", 0.5244, 0.9752, 0.9566], ["O", 0.1209, 0.4135, 0.6975], ["O", 0.3943, 0.8458, 0.7608], ["Be", 0.6051, 0.5527, 0.806], ["Be", 0.3296, 0.7182, 0.7818], ["O", 0.0172, 0.3052, 0.9204], ["O", 0.4791, 0.9939, 0.6499], ["La", 0.1655, 0.4179, 0.7469], ["O", 0.359, 0.1961, 0.9001], ["O", 0.6867, 0.2157, 0.7814], ["O", 0.2943, 0.9367, 0.8487], ["O", 0.5905, 0.538, 0.7731], ["Be", 0.6675, 0.6446, 0.6567], ["La", 0.807, 0.422, 0.8672], ["La", 0.5541, 0.3721, 0.9311], ["O", 0.2147, 0.7098, 0.8027], ["La", 0.3471, 0.4873, 0.6741], ["O", 0.8724, 0.5692, 0.7026], ["O", 0.3566, 0.5314, 0.9139], ["O", 0.0091, 0.0812, 0.8906], ["La", 0.5439, 0.635, 0.8731], ["O", 0.6377, 0.2832, 0.8377], ["O", 0.3063, 0.7608, 0.9057], ["Be", 0.1258, 0.7562, 0.7407], ["O", 0.3544, 0.1832, 0.7286], ["O", 0.6172, 0.3071, 0.647], ["O", 0.4557, 0.7777, 0.8581], ["La", 0.141, 0.632, 0.6817], ["O", 0.4673, 0.4826, 0.961], ["O", 0.521, 0.0107, 0.8845], ["Be", 0.9759, 0.2971, 0.8487], ["O", 0.1886, 0.1781, 0.8467], ["Be", 0.8087, 0.3413, 0.9514], ["La", 0.8575, 0.8491, 0.9306], ["La", 0.5824, 0.8931, 0.6767], ["O", 0.9718, 0.3597, 0.7766], ["O", 0.383, 0.2733, 0.6746], ["O", 0.2021, 0.8362, 0.9607], ["La", 0.0104, 0.1702, 0.6821], ["O", 0.0598, 0.8089, 0.7633], ["O", 0.1161, 0.3498, 0.8687], ["O", 0.9771, 0.6993, 0.845], ["Be", 0.0339, 0.3382, 0.8053], ["O", 0.1786, 0.3835, 0.963], ["O", 0.7456, 0.5863, 0.8187], ["La", 0.5586, 0.3235, 0.7599], ["O", 0.0992, 0.1829, 0.7389], ["O", 0.3984, 0.4401, 0.7209], ["O", 0.4427, 0.1821, 0.8003], ["Be", 0.0959, 0.203, 0.8681], ["O", 0.0437, 0.5258, 0.8903], ["O", 0.4657, 0.505, 0.8246], ["O", 0.5528, 0.8117, 0.9132], ["O", 0.8097, 0.6568, 0.6456], ["O", 0.6512, 0.7748, 0.6464], ["O", 0.0699, 0.5962, 0.7392], ["Be", 0.8313, 0.6958, 0.8409], ["La", 0.5535, 0.6681, 0.7394], ["Be", 0.344, 0.4842, 0.8025], ["O", 0.8077, 0.1425, 0.6533], ["Be", 0.548, 0.8423, 0.9487], ["O", 0.3649, 0.5996, 0.7793], ["La", 0.4347, 0.277, 0.8504], ["Be", 0.3756, 0.8404, 0.7254], ["La", 0.3364, 0.0346, 0.6842], ["Be", 0.7134, 0.5321, 0.7015], ["Be", 0.467, 0.8496, 0.8897]]}, "definitions": "The barrier for holes is the channel's valence edge less the insulator's, and that for electrons is the insulator's conduction edge less the channel's. By our own rule, the glass's valence edge passes over one filled level for every 20 anions, which in oxides usually puts it 0.2 to 0.7 eV under the highest, and with nitrogen can put it further. Its conduction edge passes over up to as many empty levels that are spread over fewer than ten atoms.", "run_times": ["r²SCAN and HSE06 on the channel's crystal (4 atoms): 11 s on 16 vCPUs (Intel Xeon).", "melt, quench and vibrations of the glass with PET-MAD, 6 runs (108 atoms): 2,300 to 4,019 s each on 4 vCPUs (AMD EPYC).", "r²SCAN relaxation of the glass in the DFT code, 6 runs (108 atoms): 173 to 615 s each on 16 vCPUs (AMD EPYC, Intel Xeon).", "levels of the glass in the DFT code, once with HSE06 and twice with dielectric-dependent PBE0, 6 runs (108 atoms): 226 to 389 s each on 16 vCPUs (AMD EPYC, Intel Xeon).", "melt and quench of the insulator on the channel with PET-MAD, 10 runs (294 atoms): 801 to 4,355 s each on 16 vCPUs (AMD EPYC, Intel Xeon).", "r²SCAN relaxation of the stack in the DFT code, 10 runs (384 atoms): 479 to 1,226 s each on 16 vCPUs (AMD EPYC, Intel Xeon)."]}